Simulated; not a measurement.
{"material": "amorphous Si₃₀Al₂₉Ge₂₃B₁₈ oxide", "family": "silicate glasses and oxynitrides", "design": {"base": "Si", "second": "B", "second_percent": 18, "third": "Ge", "third_percent": 23, "fourth": "Al", "fourth_percent": 29, "nitrogen": 0}, "nominal_atomic_percent": {"Al": 10.49, "B": 6.51, "Ge": 8.32, "O": 63.83, "Si": 10.85}, "method": "One cell of this glass, which learned potentials quenched from the melt and DFT then relaxed. One cell's values scatter about the glass's. Springs kept the hot anions from pairing. So fast a quench leaves more disorder than a real glass has, and the composition may really crystallise or unmix. VASP then calculated the cells in r²SCAN+rVV10 at one k-point, without spin. A cell counts as relaxed if no force is over 0.15 eV/Å. A learned potential proposes how the ions follow a strain or a field, and directions in which it slides are pinned. That can leave one cell's modulus a fifth too high. The moduli are Voigt's averages, an upper bound. Neighbours are counted within 1.32 times the cation's usual distance to its three nearest anions, and their means are over the cations. The mean bond length averages each kind of bond's median. The formation energy is from the elements' crystals and molecules, whose runs had their own cutoff and k-meshes, with no correction. The electrons' responses are plain r²SCAN's. The spectrum is of independent electrons on a finer mesh, with the empty bands raised by HSE06's shift. Tauc's line is fitted where α is 30,000 to 100,000 per cm, and no gap is given where it ends well below the cells' lowest transitions. The index is at 633 nm, from ε∞ in a finite field, with that spectrum's dispersion.", "check_against_measurements": {"summary": "Against measurements on dense films and bulk glasses of oxides and oxynitrides, this method's mean error, and its root-mean-square error in a change, were: density 1% low and 5% (45 cases); Young's modulus 18% low and 21% (29 cases); index 1% high and 3% (34 cases); dielectric constant κ 3% low and 37% (76 cases); Tauc gap 13% low and 23% (31 cases, and 1 with no value). Over amorphous materials of all sorts, they were 1% high and 2% for 50 bond lengths, and 1% high and 13% for 53 coordination numbers. No formation energy or thermal conductivity was compared.", "properties": {"density": {"bar": "met", "least_change_taken_as_resolved": "12%"}, "Young's modulus": {"bar": "missed, with an error in a change of 21% (23% among films), against a bar of 11% and 64% for predicting no change", "least_change_taken_as_resolved": "26%"}, "refractive index": {"bar": "missed, with an error in a change of 4.1% among films, against a bar of 3.5% and 19% for predicting no change", "least_change_taken_as_resolved": "7%"}, "dielectric constant κ": {"bar": "missed, with an error in a change of 37% (45% among films), against a bar of 15% and 90% for predicting no change", "least_change_taken_as_resolved": "45%"}, "Tauc gap": {"bar": "missed, with an error in a change of 23%, against a bar of 9% and 39% for predicting no change", "least_change_taken_as_resolved": "26%"}, "mean bond length": {"bar": "missed, with an error in a change of 2.7% among films, against a bar of 2% and 22% for predicting no change", "least_change_taken_as_resolved": "4%"}, "mean coordination number": {"bar": "missed, with an error in a change of 13% (15% among films), against a bar of 10% and 69% for predicting no change", "least_change_taken_as_resolved": "17%"}}}, "atoms_in_the_cell": {"Al": 10, "B": 6, "Ge": 9, "O": 64, "Si": 11}, "density_g_per_cm3": 2.542, "youngs_modulus_gpa": 54.923, "mean_coordination": 3.833, "mean_bond_length_angstrom": 1.655, "formation_energy_ev_per_atom": -2.576, "static_dielectric_constant": 4.52, "refractive_index": 1.51, "tauc_gap_ev": 6.025, "bulk_modulus_gpa": 41.054, "shear_modulus_gpa": 21.504, "electronic_dielectric_constant": 2.252, "hse06_gap_between_levels_at_gamma_ev": 5.557, "failures": [], "structure_from_the_learned_potential": {"cubic_cell_side_angstrom": 11.489, "positions_angstrom": {"Al": [[10.465, 10.834, 9.943], [10.855, 2.212, 4.58], [8.64, 4.485, 2.1], [0.941, 2.389, 1.974], [10.194, 9.169, 6.833], [0.497, 0.169, 5.785], [1.433, 8.825, 6.949], [4.189, 2.612, 6.968], [5.342, 5.52, 2.125], [2.717, 4.1, 0.697]], "B": [[9.118, 8.651, 8.805], [0.552, 11.326, 0.691], [9.329, 1.232, 9.571], [2.257, 7.416, 9.349], [11.16, 4.341, 0.417], [4.868, 7.029, 9.665]], "Ge": [[5.075, 9.733, 9.588], [11.065, 6.117, 6.865], [4.459, 9.537, 6.227], [7.021, 5.169, 10.118], [7.924, 2.056, 3.862], [6.725, 3.72, 5.981], [6.467, 7.968, 4.078], [6.658, 2.902, 0.939], [2.626, 2.391, 9.503]], "O": [[5.539, 6.758, 3.254], [9.31, 10.025, 5.622], [9.277, 2.853, 4.567], [5.641, 8.511, 5.49], [8.066, 0.343, 4.015], [2.888, 8.854, 6.065], [8.08, 2.694, 2.179], [8.498, 8.458, 10.013], [7.982, 6.149, 11.196], [1.657, 8.328, 8.574], [10.557, 0.918, 9.128], [4.161, 0.586, 0.604], [9.043, 5.435, 3.428], [6.894, 1.306, 0.264], [3.537, 2.058, 5.528], [10.492, 7.152, 11.038], [8.065, 7.513, 4.635], [0.626, 4.708, 6.585], [6.849, 4.709, 1.713], [9.991, 4.274, 1.054], [5.515, 5.832, 9.572], [0.13, 1.984, 6.23], [10.282, 3.558, 7.903], [5.275, 3.902, 6.864], [2.986, 3.694, 10.543], [10.169, 9.605, 8.742], [4.552, 11.116, 5.489], [0.301, 10.218, 6.745], [5.54, 8.13, 10.131], [3.861, 0.744, 3.244], [4.974, 9.824, 7.873], [7.797, 10.456, 0.871], [0.191, 1.021, 1.244], [9.437, 9.959, 2.943], [2.716, 2.522, 1.666], [7.897, 2.9, 6.985], [0.54, 2.774, 3.551], [8.584, 2.33, 9.429], [6.336, 10.796, 10.111], [11.269, 4.721, 10.599], [11.216, 10.566, 11.418], [8.913, 8.133, 7.602], [5.246, 2.616, 1.93], [6.558, 3.666, 10.848], [2.143, 0.935, 10.333], [3.944, 1.933, 8.489], [1.863, 10.854, 0.843], [8.785, 0.13, 10.302], [3.865, 5.172, 1.386], [1.402, 2.883, 8.342], [8.076, 4.833, 8.766], [10.878, 6.307, 8.575], [9.644, 5.76, 5.982], [3.589, 7.125, 9.235], [0.011, 7.787, 6.398], [6.463, 2.624, 4.611], [0.881, 3.956, 1.022], [3.575, 10.163, 10.364], [8.708, 8.087, 1.219], [1.504, 6.652, 10.227], [6.864, 9.187, 2.887], [10.694, 0.374, 4.511], [1.971, 0.059, 4.97], [7.179, 5.244, 5.351]], "Si": [[2.959, 11.352, 11.261], [0.257, 3.261, 7.309], [8.721, 3.446, 8.258], [9.362, 10.868, 4.286], [3.456, 0.618, 4.811], [8.211, 9.412, 2.015], [11.431, 6.24, 10.079], [8.917, 7.473, 11.236], [8.535, 5.981, 4.834], [4.027, 1.558, 1.89], [7.362, 11.414, 11.169]]}}, "structure_relaxed_by_dft": {"cubic_cell_side_angstrom": 11.488, "positions_angstrom": {"Al": [[10.458, 10.833, 9.926], [10.854, 2.222, 4.587], [8.641, 4.474, 2.098], [0.934, 2.39, 1.976], [10.198, 9.168, 6.837], [0.498, 0.179, 5.794], [1.427, 8.836, 6.95], [4.186, 2.631, 6.949], [5.347, 5.505, 2.138], [2.721, 4.083, 0.708]], "B": [[9.106, 8.633, 8.795], [0.538, 11.32, 0.693], [9.335, 1.242, 9.56], [2.249, 7.418, 9.347], [11.153, 4.319, 0.41], [4.864, 7.029, 9.675]], "Ge": [[5.079, 9.724, 9.594], [11.058, 6.12, 6.861], [4.466, 9.545, 6.229], [7.013, 5.168, 10.126], [7.924, 2.057, 3.878], [6.718, 3.742, 5.979], [6.484, 7.978, 4.074], [6.662, 2.896, 0.942], [2.627, 2.385, 9.499]], "O": [[5.572, 6.762, 3.237], [9.314, 10.021, 5.623], [9.274, 2.86, 4.591], [5.646, 8.519, 5.482], [8.064, 0.342, 4.028], [2.892, 8.865, 6.079], [8.088, 2.684, 2.19], [8.497, 8.439, 10.01], [7.975, 6.139, 11.219], [1.644, 8.335, 8.575], [10.566, 0.922, 9.118], [4.156, 0.577, 0.593], [9.049, 5.436, 3.418], [6.917, 1.311, 0.252], [3.545, 2.079, 5.503], [10.488, 7.135, 11.042], [8.086, 7.53, 4.629], [0.631, 4.714, 6.583], [6.849, 4.692, 1.723], [9.988, 4.235, 1.056], [5.499, 5.825, 9.589], [0.136, 1.989, 6.233], [10.274, 3.566, 7.89], [5.259, 3.932, 6.856], [2.999, 3.673, 10.555], [10.152, 9.607, 8.729], [4.554, 11.135, 5.512], [0.302, 10.229, 6.757], [5.549, 8.127, 10.149], [3.862, 0.718, 3.238], [4.995, 9.812, 7.878], [7.816, 10.458, 0.859], [0.183, 1.017, 1.256], [9.451, 9.974, 2.936], [2.71, 2.504, 1.666], [7.876, 2.913, 6.996], [0.531, 2.788, 3.549], [8.593, 2.345, 9.435], [6.331, 10.804, 10.107], [11.25, 4.705, 10.589], [11.197, 10.565, 11.41], [8.912, 8.113, 7.589], [5.251, 2.59, 1.931], [6.542, 3.663, 10.848], [2.139, 0.916, 10.312], [3.93, 1.926, 8.459], [1.853, 10.848, 0.837], [8.788, 0.126, 10.281], [3.873, 5.146, 1.401], [1.389, 2.9, 8.36], [8.078, 4.849, 8.775], [10.869, 6.299, 8.573], [9.64, 5.753, 5.978], [3.586, 7.15, 9.243], [0.01, 7.794, 6.403], [6.456, 2.628, 4.619], [0.886, 3.946, 1.01], [3.569, 10.146, 10.36], [8.714, 8.091, 1.223], [1.497, 6.64, 10.218], [6.877, 9.205, 2.885], [10.692, 0.387, 4.522], [1.971, 0.074, 4.978], [7.176, 5.263, 5.334]], "Si": [[2.953, 11.338, 11.254], [0.257, 3.27, 7.31], [8.716, 3.459, 8.258], [9.367, 10.871, 4.29], [3.459, 0.626, 4.809], [8.224, 9.422, 2.01], [11.423, 6.227, 10.077], [8.914, 7.463, 11.243], [8.541, 5.99, 4.822], [4.025, 1.541, 1.887], [7.372, 11.414, 11.158]]}}, "run_times": ["melt and quench on the learned potential PET-MAD-S 1.6 (with VASP's single points, to correct its pressure), 6 runs (100 to 102 atoms): 7,528 to 10,265 s each on 4 vCPUs (AMD EPYC).", "r²SCAN+rVV10 relaxation in VASP, 6 runs (100 to 102 atoms): 485 to 1,147 s each on 16 vCPUs (AMD EPYC, Intel Xeon).", "r²SCAN response to a field in VASP, 4 runs (100 to 102 atoms): 1,508 to 2,153 s each on 16 vCPUs (AMD EPYC, Intel Xeon).", "r²SCAN+rVV10 force constants in VASP, 4 runs (100 to 102 atoms): 753 to 1,840 s each on 16 vCPUs (AMD EPYC, Intel Xeon).", "r²SCAN+rVV10 elastic constants in VASP, 6 runs (100 to 102 atoms): 1,779 to 2,503 s each on 16 vCPUs (AMD EPYC, Intel Xeon).", "HSE06 levels in VASP, 4 runs (100 to 102 atoms): 199 to 241 s each on 16 vCPUs (AMD EPYC, Intel Xeon).", "r²SCAN optical spectrum in VASP, 4 runs (100 to 102 atoms): 626 to 912 s each on 16 vCPUs (AMD EPYC, Intel Xeon).", "r²SCAN response to a field in VASP (again, by damped steps, as the Born charges had missed their sum rule), 2 runs (100 atoms): 1,740 to 2,904 s each on 16 vCPUs (AMD EPYC, Intel Xeon)."]}